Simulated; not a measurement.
{"formula": "RbGaH3", "space_group": "Imm2", "property": "effective masses", "method": {"name": "r²SCAN without spin–orbit coupling or phonons, as the bare bands' conductivity masses, averaged over each edge's carriers at 300 K", "program": "The DFT code and BoltzTraP2 26.3.1", "known_error": "In our tests against HSE06 with spin–orbit coupling, r²SCAN's mean masses were 8% off for the electrons of 12 semiconductors and 13% off for the holes of nine, which were mostly too light."}, "notes": ["A carrier's mass is the harmonic mean over directions.", "The distance to the next band is the least at one k-point, among the states within 0.1 eV of the edge.", "Values are capped at 50 mₑ. A heavier mass is only rough, and the interpolation's noise can make it far too light.", "Coordinates of k are in the reciprocal axes of the conventional cell.", "The remaining notes are on the crystal's structure and ground state.", "The gap in r²SCAN is typically 20 to 30% too narrow, by our tests."], "structure": {"cell": {"a": 7.318, "b": 10.829, "c": 4.985}, "sites": [["Rb", "4d", 0, 0.1847, 0], ["Ga", "4c", 0.3316, 0, 0.4113], ["H", "4c", 0.2566, 0, 0.1079], ["H", "8e", 0.2309, 0.1192, 0.5391]], "relaxed_in": "r²SCAN", "starting_structure": "a calculated one from the Alexandria database"}, "values": {"electron_mass_mₑ": 0.77, "electron_masses_by_direction_mₑ": {"along b": 0.5, "along a": 0.77, "along c": 1.6}, "electron_density_of_states_mass_mₑ": 1.4, "effective_density_of_conduction_states_at_300_K_per_cm3": 4e+19, "conduction_bottom_at": "zone-boundary point k = (0, 0.5, 0.5)", "distance_to_the_next_conduction_band_eV": 0.9, "hole_mass_mₑ": 2.2, "hole_masses_by_direction_mₑ": {"along a": 0.75, "along c": 26, "along b": "over 50"}, "hole_density_of_states_mass_mₑ": 9.3, "effective_density_of_valence_states_at_300_K_per_cm3": 7.1e+20, "valence_top_at": "zone-boundary point k = (0.5, 0.5, 0.5)", "distance_to_the_next_valence_band_eV": 1.0}, "ground_state": {"method": "r²SCAN", "program": "dft", "energy_above_hull_meV_per_atom": 33, "magnetic_order": "none"}, "notes_on_the_results": {"notes": ["Holes, whose edge lies at the zone-boundary point k = (0.5, 0.5, 0.5): 0.75 mₑ along a, 26.4 along c and 310 along b, with a harmonic mean of 2.18. Their density-of-states mass, with all bands and valleys, is 9.28 mₑ. At the edge's own wavevector, the next band lies 1.80 eV lower. Among the states within 0.1 eV of the edge, that vertical distance falls to about 1.00 eV."]}, "run_times": {"this_property": ["r²SCAN single point with band energies (10 atoms, 72 k-points, bands at 54 k-points): 12 s on 4 vCPUs (Intel Xeon).", "r²SCAN single point with band energies, 4 runs (10 atoms, 72 k-points): from 7 s (bands at 320 k-points) to 13 s (bands at 257 k-points) on 16 vCPUs, summing to 39 s.", "BoltzTraP2, band interpolation and Boltzmann transport (10 atoms, 3 bands, 552 irreducible k-points): 3 s on 4 vCPUs (AMD EPYC).", "Together these used 11 vCPU-minutes."]}}